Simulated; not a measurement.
{"material": "amorphous Hf₆₇Si₂₆Al₇ oxynitride with 18% N", "family": "amorphous high-κ oxides", "design": {"base": "Hf", "second": "Si", "second_percent": 26, "third": "Al", "third_percent": 7, "fourth": null, "fourth_percent": 0, "nitrogen": 18}, "nominal_atomic_percent": {"Al": 2.5, "Hf": 23.91, "N": 11.58, "O": 52.74, "Si": 9.28}, "method": "One cell of this glass, which learned potentials quenched from the melt and DFT then relaxed. One cell's values scatter about the glass's. Springs kept the hot anions from pairing. So fast a quench leaves more disorder than a real glass has, and the composition may really crystallise or unmix. VASP then calculated the cells in r²SCAN+rVV10 at one k-point, without spin. A cell counts as relaxed if no force is over 0.15 eV/Å. A learned potential proposes how the ions follow a strain or a field, and directions in which it slides are pinned. That can leave one cell's modulus a fifth too high. The moduli are Voigt's averages, an upper bound. Neighbours are counted within 1.32 times the cation's usual distance to its three nearest anions, and their means are over the cations. The mean bond length averages each kind of bond's median. The formation energy is from the elements' crystals and molecules, whose runs had their own cutoff and k-meshes, with no correction. The electrons' responses are plain r²SCAN's. The spectrum is of independent electrons on a finer mesh, with the empty bands raised by HSE06's shift. Tauc's line is fitted where α is 30,000 to 200,000 per cm, and no gap is given where it ends well below the cells' lowest transitions. The index is at 633 nm, from ε∞ in a finite field, with that spectrum's dispersion.", "check_against_measurements": {"summary": "Against measurements on dense films and bulk glasses of oxides and oxynitrides, this method's mean error, and its root-mean-square error in a change, were: density 1% low and 5% (45 cases); Young's modulus 18% low and 21% (29 cases); index 1% high and 3% (34 cases); dielectric constant κ 3% low and 37% (76 cases); Tauc gap 13% low and 23% (31 cases, and 1 with no value). Over amorphous materials of all sorts, they were 1% high and 2% for 50 bond lengths, and 1% high and 13% for 53 coordination numbers. No formation energy or thermal conductivity was compared.", "properties": {"density": {"bar": "met", "least_change_taken_as_resolved": "12%"}, "Young's modulus": {"bar": "missed, with an error in a change of 21% (23% among films), against a bar of 11% and 64% for predicting no change", "least_change_taken_as_resolved": "26%"}, "refractive index": {"bar": "missed, with an error in a change of 4.1% among films, against a bar of 3.5% and 19% for predicting no change", "least_change_taken_as_resolved": "7%"}, "dielectric constant κ": {"bar": "missed, with an error in a change of 37% (45% among films), against a bar of 15% and 90% for predicting no change", "least_change_taken_as_resolved": "57%"}, "Tauc gap": {"bar": "missed, with an error in a change of 23%, against a bar of 9% and 39% for predicting no change", "least_change_taken_as_resolved": "26%"}, "mean bond length": {"bar": "missed, with an error in a change of 2.7% among films, against a bar of 2% and 22% for predicting no change", "least_change_taken_as_resolved": "4%"}, "mean coordination number": {"bar": "missed, with an error in a change of 13% (15% among films), against a bar of 10% and 69% for predicting no change", "least_change_taken_as_resolved": "17%"}}}, "atoms_in_the_cell": {"Al": 2, "Hf": 24, "N": 12, "O": 53, "Si": 10}, "density_g_per_cm3": 7.702, "youngs_modulus_gpa": 154.544, "mean_coordination": 5.528, "mean_bond_length_angstrom": 2.02, "formation_energy_ev_per_atom": -3.088, "bulk_modulus_gpa": 125.946, "shear_modulus_gpa": 59.647, "failures": [], "structure_from_the_learned_potential": {"cubic_cell_side_angstrom": 10.698, "positions_angstrom": {"Al": [[4.086, 7.869, 4.922], [8.609, 8.84, 5.35]], "Hf": [[1.434, 2.649, 9.421], [3.053, 7.764, 1.629], [9.656, 0.547, 9.732], [10.392, 2.457, 1.359], [6.981, 9.858, 8.178], [8.774, 5.941, 4.494], [1.296, 10.385, 2.969], [1.084, 6.885, 4.744], [10.314, 7.573, 1.981], [6.422, 6.926, 6.711], [4.063, 4.515, 4.99], [6.766, 3.296, 3.538], [1.404, 5.02, 1.97], [5.323, 4.033, 9.485], [0.091, 7.258, 9.478], [1.93, 10.299, 10.118], [8.583, 1.309, 6.108], [0.935, 3.664, 4.906], [8.129, 0.377, 2.561], [9.732, 4.165, 7.327], [0.707, 9.734, 6.876], [4.958, 0.641, 2.138], [6.555, 8.189, 2.934], [7.514, 5.654, 0.957]], "N": [[7.97, 5.47, 6.442], [6.191, 5.026, 2.295], [9.311, 4.337, 1.026], [4.445, 8.105, 3.12], [2.461, 7.904, 5.976], [1.087, 6.789, 0.767], [2.186, 5.242, 4.085], [1.055, 3.806, 7.701], [0.794, 1.102, 0.132], [9.876, 2.738, 9.372], [1.175, 8.355, 3.183], [5.908, 3.571, 5.362]], "O": [[6.516, 1.827, 2.122], [7.991, 1.58, 4.206], [2.661, 2.646, 5.241], [1.333, 3.64, 0.488], [10.544, 8.162, 7.712], [1.843, 6.424, 8.366], [0.536, 0.404, 8.25], [10.311, 0.699, 2.767], [7.202, 7.297, 4.759], [5.461, 2.133, 8.969], [8.475, 0.548, 8.082], [8.799, 1.246, 0.782], [4.274, 0.55, 0.247], [3.181, 4.995, 6.661], [4.038, 8.097, 10.59], [2.371, 9.711, 1.315], [4.907, 6.352, 5.354], [5.112, 10.287, 8.672], [7.459, 4.301, 9.951], [9.754, 5.364, 9.068], [4.673, 3.49, 0.59], [3.056, 0.807, 3.317], [6.647, 0.333, 6.409], [8.992, 9.233, 1.612], [7.905, 3.015, 7.182], [4.347, 3.484, 3.148], [3.207, 4.14, 9.143], [10.141, 2.6, 5.905], [4.262, 7.189, 8.105], [6.423, 7.873, 8.805], [0.173, 9.224, 10.174], [6.432, 9.999, 1.845], [9.658, 10.252, 5.87], [9.879, 7.696, 4.968], [9.071, 7.302, 10.681], [7.843, 9.529, 3.926], [8.332, 6.814, 2.568], [2.294, 9.051, 8.352], [6.808, 7.749, 0.858], [8.025, 9.742, 9.968], [5.856, 4.933, 7.671], [5.201, 8.921, 5.868], [5.491, 5.949, 10.281], [3.948, 0.536, 6.032], [8.485, 4.135, 3.855], [1.536, 0.118, 5.109], [2.923, 1.183, 8.986], [7.748, 8.533, 6.867], [10.593, 5.945, 3.124], [0.639, 3.242, 3.006], [5.459, 0.212, 4.049], [10.584, 5.287, 5.695], [3.423, 5.593, 1.674]], "Si": [[4.511, 0.912, 9.367], [4.64, 4.468, 1.858], [5.355, 10.532, 5.581], [2.325, 4.833, 7.963], [8.123, 8.598, 0.381], [9.121, 4.098, 10.061], [2.771, 7.666, 7.638], [6.862, 4.153, 6.608], [2.876, 1.066, 4.956], [5.074, 7.352, 9.587]]}}, "structure_relaxed_by_dft": {"cubic_cell_side_angstrom": 10.67, "positions_angstrom": {"Al": [[4.069, 7.866, 4.929], [8.596, 8.83, 5.335]], "Hf": [[1.428, 2.624, 9.375], [3.022, 7.736, 1.651], [9.639, 0.506, 9.717], [10.378, 2.434, 1.355], [6.974, 9.829, 8.149], [8.747, 5.933, 4.478], [1.296, 10.365, 2.958], [1.081, 6.866, 4.754], [10.272, 7.558, 1.989], [6.403, 6.918, 6.7], [4.059, 4.52, 4.968], [6.745, 3.274, 3.527], [1.364, 4.988, 1.947], [5.311, 4.0, 9.462], [0.081, 7.245, 9.458], [1.965, 10.269, 10.101], [8.565, 1.307, 6.094], [0.934, 3.66, 4.915], [8.089, 0.381, 2.549], [9.69, 4.162, 7.31], [0.724, 9.722, 6.852], [4.932, 0.651, 2.113], [6.53, 8.172, 2.941], [7.482, 5.647, 0.944]], "N": [[7.947, 5.451, 6.431], [6.16, 5.023, 2.293], [9.321, 4.353, 1.035], [4.422, 8.09, 3.13], [2.454, 7.922, 5.976], [1.073, 6.784, 0.754], [2.179, 5.237, 4.049], [1.046, 3.792, 7.651], [0.82, 1.092, 0.15], [9.861, 2.721, 9.359], [1.194, 8.333, 3.177], [5.889, 3.555, 5.352]], "O": [[6.502, 1.826, 2.087], [7.968, 1.586, 4.192], [2.673, 2.66, 5.232], [1.338, 3.623, 0.465], [10.535, 8.138, 7.671], [1.838, 6.405, 8.36], [0.566, 0.41, 8.243], [10.268, 0.681, 2.777], [7.181, 7.283, 4.753], [5.491, 2.097, 8.953], [8.49, 0.52, 8.052], [8.787, 1.235, 0.779], [4.238, 0.512, 0.218], [3.14, 5.025, 6.613], [4.019, 8.07, 10.577], [2.384, 9.69, 1.327], [4.892, 6.348, 5.353], [5.086, 10.227, 8.618], [7.444, 4.267, 9.948], [9.732, 5.351, 9.05], [4.646, 3.452, 0.588], [3.062, 0.819, 3.3], [6.646, 0.345, 6.395], [8.936, 9.206, 1.619], [7.879, 2.995, 7.181], [4.35, 3.458, 3.144], [3.212, 4.106, 9.085], [10.108, 2.604, 5.896], [4.261, 7.163, 8.09], [6.42, 7.847, 8.794], [0.154, 9.218, 10.153], [6.398, 9.973, 1.832], [9.65, 10.232, 5.85], [9.849, 7.695, 4.907], [9.026, 7.288, 10.649], [7.807, 9.518, 3.929], [8.285, 6.799, 2.555], [2.283, 9.013, 8.368], [6.753, 7.733, 0.856], [7.981, 9.731, 9.95], [5.826, 4.914, 7.662], [5.212, 8.906, 5.854], [5.489, 5.917, 10.262], [3.952, 0.542, 6.016], [8.458, 4.128, 3.827], [1.537, 0.141, 5.093], [2.925, 1.179, 8.935], [7.746, 8.509, 6.85], [10.559, 5.938, 3.128], [0.637, 3.224, 3.009], [5.466, 0.239, 4.025], [10.55, 5.291, 5.681], [3.395, 5.565, 1.659]], "Si": [[4.507, 0.889, 9.314], [4.618, 4.449, 1.848], [5.359, 10.517, 5.556], [2.313, 4.819, 7.93], [8.07, 8.578, 0.381], [9.11, 4.074, 10.053], [2.766, 7.646, 7.632], [6.839, 4.136, 6.604], [2.883, 1.08, 4.938], [5.063, 7.33, 9.58]]}}, "run_times": ["melt and quench on the learned potential PET-MAD-S 1.6 (with VASP's single points, to correct its pressure), 6 runs (98 to 101 atoms): 7,273 to 10,725 s each on 4 vCPUs (AMD EPYC).", "r²SCAN+rVV10 relaxation in VASP, 6 runs (98 to 101 atoms): 303 to 1,245 s each on 16 vCPUs (AMD EPYC, Intel Xeon).", "r²SCAN response to a field in VASP, 4 runs (98 to 101 atoms): 749 to 1,607 s each on 16 vCPUs (AMD EPYC, Intel Xeon).", "r²SCAN+rVV10 force constants in VASP, 4 runs (98 to 101 atoms): 537 to 787 s each on 16 vCPUs (AMD EPYC, Intel Xeon).", "r²SCAN+rVV10 elastic constants in VASP, 6 runs (98 to 101 atoms): 821 to 1,549 s each on 16 vCPUs (AMD EPYC, Intel Xeon).", "HSE06 levels in VASP, 4 runs (98 to 101 atoms): 151 to 226 s each on 16 vCPUs (AMD EPYC, Intel Xeon).", "r²SCAN optical spectrum in VASP, 4 runs (98 to 101 atoms): 495 to 1,010 s each on 16 vCPUs (AMD EPYC, Intel Xeon)."]}